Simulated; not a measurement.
{"formula": "C10H8Cl2MnN2", "space_group": "Pban", "property": "band gap and magnetic moments under pressure", "method": {"name": "r²SCAN+rVV10, from cells of slightly less and more volume with the shape and atoms relaxed, at 0 K", "program": "dft", "known_error": "In our tests of r²SCAN on nine mostly stiff crystals without moments, the gap's dE/d ln V was on average 1.0 eV from the measured one and its dE/dP 7 meV per GPa, though a soft crystal's error per GPa can be many times that, and those tests say nothing of a magnet's slopes."}, "notes": ["Its molecules, chains or layers are only weakly bound to one another, so the modulus, and any slope per GPa, is rough.", "The remaining notes are on the crystal's structure and ground state.", "Without a U, the gap in r²SCAN+rVV10 of a compound with moments on an open d shell can be several times too narrow.", "r²SCAN+rVV10 can choose the wrong magnetic order, or give one to a crystal that really has none."], "values": {"gap_slope_with_pressure_meV_per_GPa": -111, "gap_slope_with_log_volume_eV": 2.39, "least_direct_gap_slope_with_log_volume_eV": 2.35, "log_moment_slope_with_log_volume": 0.04, "hydrostatic_bulk_modulus_GPa": 21.5}, "structure": {"origin_choice": 2, "cell": {"a": 11.564, "b": 11.894, "c": 3.632}, "sites": [["N", "4g", 0.0557, 0.25, 0], ["H", "8m", 0.0468, 0.0844, 0.1616], ["H", "8m", 0.1671, 0.576, 0.1669], ["Mn", "2a", 0.25, 0.25, 0], ["C", "4g", 0.6864, 0.25, 0], ["C", "8m", 0.0043, 0.6573, 0.0869], ["C", "8m", 0.1238, 0.6533, 0.0887], ["Cl", "4j", 0.25, 0.1013, 0.5]], "relaxed_in": "r²SCAN+rVV10", "starting_structure": "a measured one from the Crystallography Open Database"}, "ground_state": {"method": "r²SCAN+rVV10", "program": "dft", "energy_above_hull_meV_per_atom": 186, "band_gap_eV": 1.31, "magnetic_order": "antiferromagnetic"}, "notes_on_the_results": {"notes": ["With 2% less and more volume (steps of 0.02 in ln V), and the shape and atoms relaxed, in the same magnetic order, the pressure changes by +0.46 and −0.40 GPa, which is a bulk modulus of 21.5 GPa. Each 1% of volume changes a by 0.07%, b by 0.46% and c by 0.47%.", "The r²SCAN+rVV10 gap changes by −49 meV when squeezed and by +46 meV when stretched, so dE/d ln V is 2.39 eV and dE/dP is −111.1 meV per GPa.", "The least direct gap changes by −49 meV when squeezed and by +46 meV when stretched, so its dE/d ln V is 2.35 eV and its dE/dP is −109.7 meV per GPa.", "The integral of the spin density's size, which is 0.21 μB per atom, changes by −0.09% when squeezed and by +0.08% when stretched, so d ln m/d ln V is 0.04."]}, "run_times": {"this_property": ["r²SCAN+rVV10 relaxation in a fixed cell, 6 runs (92 atoms, 54 k-points, spin-polarised): from 34 s (2 steps) to 1.9 min (7 steps) on 16 vCPUs (AMD EPYC), summing to 7.0 min.", "r²SCAN+rVV10 single point with band energies, 3 runs (92 atoms, 54 k-points, spin-polarised): from 54 s (bands at 21 k-points) to 66 s (bands at 22 k-points) on 16 vCPUs (AMD EPYC), summing to 2.9 min.", "Together these used 2.7 vCPU-hours."]}}